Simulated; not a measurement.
{"formula": "KMnHP3O10", "space_group": "P-1", "property": "magnetic ground state among collinear orders", "method": {"name": "r²SCAN+U (U = 1.7 eV on Mn)", "program": "dft", "known_error": "On oxides and halides with a U in our tests, it told rightly whether a magnet has a net moment or is an antiferromagnet in 158 of 184, missed measured ordered moments by 0.3 μB on average, and gave an order to 10 of 11 that really have none. Its competing phases and elements may have used any of our builds. Put on one zero, their energies agreed within 0.13 meV per atom in nine of ten, but about one magnetic run in fifty ended in another state."}, "notes": ["The moments are spins alone, and a site's is that within a sphere whose radius is about 0.4 of its atom's shortest bond.", "A label such as Mn1 counts that element's sites, in the structure's order.", "In our tests on oxides, the gap in r²SCAN with a U missed measured ones by 0.5 eV on average, and was about as often too wide as too narrow."], "caution": "Some of these results are doubtful; see the notes after them.", "structure": {"cell": {"a": 7.184, "b": 7.314, "c": 9.189, "alpha": 71.38, "beta": 73.66, "gamma": 70.36}, "sites": [["K", "2i", 0.0719, 0.4581, 0.2411], ["Mn", "1a", 0, 0, 0], ["Mn", "1h", 0.5, 0.5, 0.5], ["H", "1b", 0, 0, 0.5], ["H", "1e", 0.5, 0.5, 0], ["P", "2i", 0.2409, 0.8837, 0.2863], ["P", "2i", 0.3359, 0.6916, 0.7962], ["P", "2i", 0.3526, 0.1042, 0.7151], ["O", "2i", 0.0969, 0.041, 0.3705], ["O", "2i", 0.1392, 0.7276, 0.9106], ["O", "2i", 0.1798, 0.1474, 0.8494], ["O", "2i", 0.1831, 0.885, 0.1402], ["O", "2i", 0.2823, 0.6725, 0.3911], ["O", "2i", 0.3324, 0.5736, 0.6876], ["O", "2i", 0.3477, 0.2661, 0.5681], ["O", "2i", 0.3604, 0.9052, 0.6786], ["O", "2i", 0.4484, 0.9478, 0.2202], ["O", "2i", 0.4776, 0.395, 0.1301]], "relaxed_in": "r²SCAN+U (U = 1.7 eV on Mn)", "starting_structure": "a calculated one from the Materials Project"}, "values": {"magnetic_order": "ferromagnetic", "kind_of_order_is_decided_in_this_method": false, "net_moment_μB_per_formula_unit": 4.0, "magnetisation_T": 0.22, "site_moments_μB": {"Mn1": 3.33, "Mn2": 3.39, "O7": 0.03}, "list_of_orders": [{"order": "spins opposed in all of the Mn1–Mn2 pairs at 6.02 Å, none at 6.09 Å and all of the Mn1–Mn1 pairs at 7.18 Å", "energy_meV_per_magnetic_atom": -0.4}, {"order": "parallel spins", "energy_meV_per_magnetic_atom": 0}, {"order": "spins opposed in none of the Mn1–Mn2 pairs at 6.02 Å, half at 6.09 Å and half of the Mn1–Mn1 pairs at 7.18 Å", "energy_meV_per_magnetic_atom": 1.1}]}, "ground_state": {"method": "r²SCAN+U", "program": "dft", "energy_above_hull_meV_per_atom": 0}, "notes_on_the_results": {"notes": ["By their coarse meshes of k-points, the list's energies can be several meV off.", "The magnetic order is undecided, since the lowest states are too close to rank with confidence. One of them has opposed spins and no net moment, and the values are for another.", "No state is clearly lower than this one, of those found from 13 collinear starts. The list's distances and energies, per Mn, are from rougher runs with fewer k-points, on the structure relaxed from parallel spins. With the full k-points, and relaxed only where that promised a gain, the best other state lies 0.4 meV per Mn lower. That is so slight that parallel spins are shown by convention. In the rougher runs, an opposed order at +2.2 meV per Mn has a gap in r²SCAN+U that is 0.17 eV wider than parallel spins'. The list leaves out further states, from +1.8 up.", "The electrons with a U may settle in several states, and this is the lowest that a search found in this cell."]}}